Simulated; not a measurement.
{"formula": "Y4AgIn", "space_group": "P4/mmm", "property": "relaxed structure and formation energy", "method": {"name": "r²SCAN", "program": "dft", "known_error": "On alloys and other crystals with few anions or none in our tests, it missed measured formation enthalpies by 0.05 eV per atom and volumes by 1.5% on average. Its competing phases and elements may have used any of our builds. Put on one zero, their energies agreed within 0.13 meV per atom in nine of ten, but about one magnetic run in fifty ended in another state."}, "notes": ["A learned potential took the relaxation's first steps, and DFT finished it. No distortion of lower symmetry was looked for, except any that an order of spins or orbitals brings, so the crystal may be unstable against one.", "The hull is built from a list of measured and predicted phases of these elements, in the same method. Most of those were relaxed by a learned potential and then loosely by DFT, which in a few left the potential's cell as it was.", "In our tests the cohesive energies of 22 transition metals missed by 0.4 eV per atom on average, and a compound carries its elements' errors in proportion.", "The states at the Fermi level are averaged over about 0.1 eV.", "A label such as Y1 counts that element's sites, in the structure's order.", "The formation energy is relative to hcp Y (ferromagnetic in r²SCAN, unlike the real metal; the moments lower that metal by about 40 meV per Y atom), fcc Ag and tetragonal In.", "Our list of phases has no other structure of this formula, so none was compared.", "r²SCAN can give a metal moments that are too large, or that the real one lacks, and can choose the wrong order."], "caution": "Some of these results are doubtful; see the notes after them.", "structure": {"cell": {"a": 3.669, "c": 12.511}, "sites": [["Y", "2g", 0, 0, 0.3429], ["Y", "2h", 0.5, 0.5, 0.1435], ["Ag", "1a", 0, 0, 0], ["In", "1d", 0.5, 0.5, 0.5]], "relaxed_in": "r²SCAN", "before_relaxation": {"source": "a calculated one from the Alexandria database", "space_group": "P4/mmm", "cell": {"a": 3.605, "c": 13.01}, "sites": [["Y", "2g", 0, 0, 0.3407], ["Y", "2h", 0.5, 0.5, 0.1439], ["Ag", "1a", 0, 0, 0], ["In", "1d", 0.5, 0.5, 0.5]]}}, "values": {"formation_energy_eV_per_atom": -0.309, "energy_above_hull_meV_per_atom": 49, "cohesive_energy_eV_per_atom": 3.93, "band_gap_eV": 0.0, "states_at_fermi_level_per_eV_per_atom": 0.68, "unenhanced_sommerfeld_coefficient_mJ_per_K2_per_mol_of_atoms": 1.6, "density_g_per_cm3": 5.7, "volume_Å3_per_atom": 28.07, "magnetic_order": "ferromagnetic", "kind_of_order_is_decided_in_this_method": false, "net_moment_μB_per_formula_unit": 2.55, "dimensions_of_bonding": 3, "is_polar": false, "nearest_neighbours_Å": {"Y–Ag": 3.15, "Y–In": 3.26}, "neighbours": {"Y1": "4 In at 3.26 Å and 8 Y (4 at 3.60 and 4 at 3.67 Å)", "Y2": "4 Ag at 3.15 Å and 9 Y (1 at 3.59, 4 at 3.60 and 4 at 3.67 Å)", "Ag": "8 Y at 3.15 Å and 4 Ag at 3.67 Å", "In": "8 Y at 3.26 Å and 4 In at 3.67 Å [distorted cuboctahedron]"}, "lowest_mixture_of_other_formulas": [{"formula": "Y2Ag", "space_group": "Pnma", "share_of_atoms": 0.5, "formation_energy_eV_per_atom": -0.221, "structure_is_by_analogy": true}, {"formula": "Y2In", "space_group": "P6_3/mmc", "share_of_atoms": 0.5, "formation_energy_eV_per_atom": -0.495, "structure_is_from": "the Materials Project"}], "energy_above_that_mixture_meV_per_atom": 49}, "notes_on_the_results": {"notes": ["The magnetic order is undecided, since the lowest states are too close to rank with confidence."]}, "run_times": {"relaxation_and_ground_state": ["The learned potential PET-MAD, first guess at the structure, which DFT may not use (6 atoms): 10 s on 4 vCPUs (AMD EPYC).", "r²SCAN single point, 13 runs: from 6 s (6 atoms, 196 k-points, light settings) to 41 s (6 atoms, 512 k-points, spin-polarised) on 4 vCPUs (AMD EPYC), summing to 4.5 min.", "r²SCAN single point, 5 runs (12 atoms, spin-polarised): from 14 s (256 k-points) to 25 s (128 k-points, light settings) on 16 vCPUs (AMD EPYC), summing to 1.7 min.", "r²SCAN relaxation, 2 runs (256 k-points, spin-polarised): 18 s (6 atoms, 7 steps) and 23 s (12 atoms, 5 steps) on 16 vCPUs (AMD EPYC).", "r²SCAN single point, 5 runs (12 atoms, spin-polarised, light settings): from 42 s to 68 s (both of those: 100 k-points) on 4 vCPUs (AMD EPYC), summing to 4.5 min.", "r²SCAN single point with band energies (6 atoms, 512 k-points, bands at 145 k-points, spin-polarised): 13 s on 16 vCPUs (AMD EPYC).", "Together these used 78 vCPU-minutes."]}}